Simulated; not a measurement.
{"formula": "K2ReCl6", "space_group": "P4/mnc", "property": "refractive index and optical absorption", "method": {"name": "r²SCAN+rVV10 by independent particles, moved to HSE06's gap, without excitons, local fields, phonons or spin–orbit coupling", "program": "dft", "known_error": "We have no test on magnets, and in our tests on 54 other crystals with direct gaps over 1.2 eV, it missed the refractive index measured below the gap by 3% on average."}, "notes": ["In a magnet one shift for all transitions is crude, and those within an ion's own shell, which colour many such crystals, are missing. If p, d or f levels of Re form a band edge, spin–orbit coupling mixes them, which can brighten a weak or forbidden transition, though not one that parity forbids.", "Spin–orbit coupling, which is left out, may change the gap and this spectrum.", "The onsets share the error of HSE06's gap. In our one test on a magnet of a 4d or 5d metal HSE06's gap was about 2 eV wider than the measured one, and in 44 magnetic insulators of 3d metals it missed by 0.7 eV on average.", "The remaining notes are on the crystal's structure and ground state.", "Without a U, the gap in r²SCAN+rVV10 of a compound with moments on an open d shell can be several times too narrow.", "The magnetic orders were compared without spin–orbit coupling, which is strong on Re, and can change which is lowest.", "r²SCAN+rVV10 can choose the wrong magnetic order, or give one to a crystal that really has none."], "structure": {"cell": {"a": 6.819, "c": 9.917}, "sites": [["K", "4d", 0, 0.5, 0.25], ["Re", "2a", 0, 0, 0], ["Cl", "4e", 0, 0, 0.2384], ["Cl", "8h", 0.2125, 0.273, 0]], "relaxed_in": "r²SCAN+rVV10", "starting_structure": "a calculated one from the Open Quantum Materials Database"}, "values": {"refractive_index_at_long_wavelengths": 1.86, "electronic_permittivity": 3.44, "refractive_index_at_589_nm": 1.91, "refractive_index_at_589_nm_by_polarisation": {"across c": 1.91, "along c": 1.92}, "birefringence_at_long_wavelengths": 0.005, "birefringence_at_589_nm": 0.011, "abbe_number": 18, "onset_of_direct_absorption_at_1_per_μm_eV": 3.25, "onset_above_band_gap_eV": 0.5, "onset_of_direct_absorption_at_10_per_μm_eV": 3.31, "direct_absorption_at_589_nm_per_μm": 0, "efficiency_of_an_ideal_solar_cell_0.5_μm_thick_by_direct_absorption_percent": 1.4}, "ground_state": {"method": "r²SCAN+rVV10", "program": "dft", "energy_above_hull_meV_per_atom": 0, "magnetic_order": "antiferromagnetic"}, "notes_on_the_results": {"notes": ["Every transition is moved up by 1.10 eV, which makes the least direct gap 2.99 eV, as in HSE06. The band gap in HSE06 is 2.75 eV, and without phonons nothing is absorbed between the two.", "The transition across r²SCAN+rVV10's least direct gap, at A, is forbidden or nearly so: its Kane energy 2|p|²/m is under 0.01 eV. The first transition at that point whose mean Kane energy is 1 eV or more lies 2.43 eV higher.", "Up to 10 eV, the mean ε₂, smoothed by 0.1 eV, has 6 peaks, of which the lowest in energy and the most prominent are 1.5 at 3.4 eV, 3.4 at 4.9 eV, 3.5 at 7.2 eV and 3.1 at 8.1 eV.", "Sunlight (AM1.5G) offers 3.5 mA/cm² above the band gap of 2.75 eV, of which a film 500 nm thick on a mirror, with no reflection at its front, absorbs 0.6 by direct transitions. With only the radiative loss of a perfect absorber with that gap, a film's efficiency would be 1.4%."]}, "run_times": {"this_property": ["HSE06 single point with band energies (18 atoms, 3×3×3 k-mesh, bands at 6 k-points, spin-polarised): 54 s on 16 vCPUs (Intel Xeon).", "r²SCAN+rVV10 single point with independent-particle optics (18 atoms, 96 k-points, 48-point k-mesh for the optics, 169 bands, k·p interpolation between the k-points, spin-polarised): 47 s on 16 vCPUs (Intel Xeon).", "r²SCAN+rVV10 single point with independent-particle optics (18 atoms, 96 k-points, 1 k-point for the optics, 42 empty bands, spin-polarised): 35 s on 16 vCPUs (Intel Xeon).", "Together these used 36 vCPU-minutes."]}}